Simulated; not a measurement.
{"formula": "WSe2", "space_group": "R3m", "property": "point defect", "of": {"defect": "Ni on W's site"}, "method": {"name": "r²SCAN+rVV10 supercell at one k-point, searched from several starting structures in PBEsol, corrected for its size, and set against HSE06's band edges", "program": "VASP 6.6.1, with our DFT code for the band edges and the permittivity, and pydefect 0.10.1 for the correction", "known_error": "Twenty-nine levels of Ti to Cu, nearly all in tetrahedral semiconductors, were 0.2 eV from measured ones on average, but both in gaps of over 3.5 eV were 0.8 too high; formation energies were 0.5 eV off for Schottky and Frenkel pairs, nearly all in halides, and a like calculation of neutral oxygen vacancies was 0.8 eV off."}, "notes": ["Charges from +4 to −4 were calculated, in a supercell of 48 atoms whose images lie 10.1 Å apart. There, at one mean-value k-point, away from Γ, VASP relaxed 51 defect structures with PBEsol, and then, with r²SCAN+rVV10, the best at each charge that the defect held. A relaxation stops, often at its first step in the second functional, once it is predicted to gain under 4 meV more in the first or 8 meV in the second, and that gain is counted. One that runs out of steps may have up to 50 meV left. The size correction (after Kumagai and Oba) uses a static permittivity of 6.3 to 14.6 by axis.", "The remaining notes are on the crystal's structure and ground state.", "The gap in r²SCAN+rVV10 is typically 20 to 30% too narrow, by our tests.", "With spin–orbit coupling a gap in r²SCAN+rVV10 is usually too narrow, so it needn't be nearer the real one than the gap without."], "caution": "Some of these results are doubtful; see the notes after them.", "structure": {"cell": {"a": 3.302, "c": 19.741}, "sites": [["W", "3a", 0, 0, 0], ["Se", "3a", 0, 0, 0.2491], ["Se", "3a", 0, 0, 0.4177]], "relaxed_in": "r²SCAN+rVV10", "starting_structure": "a calculated one from the Alexandria database"}, "values": {"host_band_gap_eV": 1.54, "stable_charges": [1, 0, -1, -2], "transition_levels": [{"charges": "+1/0", "above_valence_band_eV": 0.2, "below_conduction_band_eV": 1.34}, {"charges": "0/-1", "above_valence_band_eV": 0.65, "below_conduction_band_eV": 0.89}, {"charges": "-1/-2", "above_valence_band_eV": 1.05, "below_conduction_band_eV": 0.49}], "formation_energy_with_fermi_level_at_valence_band_top_eV": {"+2": 2.58, "+1": 2.31, "0": 2.51, "-1": 3.17, "-2": 4.22, "-3": 5.79, "-4": 7.72}, "formation_energy_with_fermi_level_in_mid_gap_eV": 2.39, "growth_for_these_energies": {"favours_the_defect": "most", "chemical_potentials_from_elements_at_0_K_eV": {"Ni": -0.57, "W": -1.36}, "in_equilibrium_with": ["solid NiSe₂ from the Materials Project"]}, "unpaired_electrons": {"+1": 1, "0": null, "-1": null, "-2": null}, "capture_of_a_carrier": {"charge_before": 0, "captures": "electron", "zero_phonon_line_eV": 0.89, "relaxation_energy_eV": 0.03, "mean_phonon_energy_meV": null, "huang_rhys_factor": null, "classical_barrier_to_nonradiative_capture_eV": null, "emission_peak_if_radiative_eV": 0.86, "emission_width_at_300_K_eV": 0.1}}, "ground_state": {"method": "r²SCAN+rVV10", "program": "our DFT code", "energy_above_hull_meV_per_atom": 0, "magnetic_order": "none"}, "notes_on_the_results": {"notes": ["Aligned by the mean electrostatic potential, HSE06's valence-band top lies 0.18 eV below r²SCAN+rVV10's, and its conduction-band bottom 0.20 eV above r²SCAN+rVV10's, whose gap is 1.16 eV with the supercell's settings. These values leave out spin–orbit coupling, which narrows the ground state's gap by 0.15 eV. Unless it is said below, a deep level stays put while those edges move, so its depth changes by that edge's shift.", "At a charge of −2, it has 5 Se at 2.31 to 2.48 Å, where W had 6 Se at 2.53 Å (of which 1 Se is now 3.41 Å away), and lies 0.7 Å off the site. At a charge of −1, with one unpaired electron and 69% of the atoms' spin on four W, it has 5 Se at 2.32 to 2.49 Å and 2 W at 2.83 Å, where W had 6 Se at 2.53 Å (of which 1 Se is now 3.44 Å away), and lies 0.7 Å off the site. At a charge of 0, with two unpaired electrons and 74% of the atoms' spin on four W, it has 5 Se at 2.31 to 2.51 Å, where W had 6 Se at 2.53 Å (of which 1 Se is now 3.40 Å away), and lies 0.6 Å off the site. At a charge of +1, with one unpaired electron and 66% of the atoms' spin on two W, it has 5 Se at 2.32 to 2.53 Å, where W had 6 Se at 2.53 Å (of which 1 Se is now 3.40 Å away), and lies 0.6 Å off the site.", "At a charge of −4 it or the atoms near it can rearrange, but the best such structure that was found misses being stable by 0.41 eV where it comes nearest: it has 4 Se at 2.28 Å and 2 W at 2.70 Å, where W had 6 Se at 2.53 Å (of which 2 Se are now 3.26 to 3.28 Å away), and lies 0.9 Å off the site.", "At a charge of 0 the defect can capture an electron from the conduction-band bottom, which frees 0.89 eV. The atoms then move, by 11.7 amu^½ Å in mass-weighted distance, and give 0.03 eV to phonons, so the emission peaks at 0.86 eV. They relax too little within the cell for the phonons' energy to be told from noise, but by a classical estimate the band is 0.10 eV wide at half its height at 300 K. As it came, that energy is 22 meV, for a Huang–Rhys factor of 1.4, which is only for information. The two states' parabolas cross 5.9 eV up, which is the classical barrier to capture without light. Any error in HSE06's gap passes into these energies. This isn't the light of a transition within Ni's own d or f shells, which wasn't calculated. With so little relaxation the barrier can't be told from noise either. In our tests in GaN, this method's emission peaks were 0.15 to 0.9 eV too low.", "Where Ni has a partly filled d or f shell, its levels are less sure, since r²SCAN misplaces such a shell. The spin isn't settled, since with no unpaired electrons the charge of 0 lies only about 0.04 eV higher than with two; and with three unpaired electrons the charge of −1 lies only about 0.07 eV higher than with one; and with two unpaired electrons the charge of −2 lies only about 0.07 eV higher than with none.", "With the Fermi level at the valence-band top, the formation energy is 4.23 eV at a charge of +4 and 3.33 eV at +3. By these runs those charges are never stable, and in a larger cell the defect may not keep them.", "The size correction reaches 2.5 eV, so the energy at a charge of −4 is less sure. Only the nearest neighbours are listed, so longer bonds may be left out."]}, "run_times": {"this_property": ["Our DFT code, r²SCAN single point, 2 runs (3 atoms): 5 s (196 k-points) and 8 s (722 k-points) on 4 vCPUs (AMD EPYC).", "Our DFT code, r²SCAN single point with band energies, 4 runs (3 atoms): from 5 s (196 k-points, bands at 26 k-points) to 8 s (196 k-points, bands at 112 k-points) on 4 vCPUs (AMD EPYC), summing to 24 s.", "Our DFT code, HSE06 single point with band energies (3 atoms, 256 k-points, bands at 4 k-points): 21 s on 16 vCPUs (AMD EPYC).", "Our DFT code, r²SCAN DFPT Γ-point phonons, permittivity and Born charges with their ground state (3 atoms, 256 k-points, further k-points of its own for the field's response): 15 s on 4 vCPUs (AMD EPYC).", "pydefect, finite-size charge corrections, 63 runs: 2 to 4 s each on 4 vCPUs, summing to 2.6 min.", "Its runs, timed or not, include those on the perfect crystal, and any on an element, but not those behind its hull of competing phases."]}}